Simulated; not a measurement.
{"material": "amorphous SiO₂/largely crystalline HfO₂ with an oxide layer of 50% Ca and 50% V", "family": "dipole layers between amorphous silica and largely crystalline hafnia", "design": {"dopant": "V", "codopant": "Ca", "share": 50}, "added_cations_1e14_per_cm2": {"Ca": 3.63, "V": 3.63}, "method": "Learned potentials made this structure. NEP89 quenched the two films, and PET-MAD relaxed them, and then, with every mass set to 25 u, melted the middle of the stack at 5000 K, held it at 3200 K for 4.5 ps, cooled it to 1400 K in 9 ps and then to 100 K, and relaxed it. r²SCAN at 500 eV (PAW, Γ point, dipole correction) then relaxed it for up to 12 steps, towards 0.12 eV/Å. Atoms tagged 0 stayed where the potentials put them, and those tagged 2 moved as one body. The undoped stacks' and crystalline oxides' values were calculated beforehand in the DFT code, with the same PAW files. A threshold shift is the vacuum step of a blank, which is the same stack with a layer of HfO₂, less this stack's.", "check_against_measurements": "This method missed its check: for six elements, differences between mean shifts were 0.32 V off, where 0.25 was allowed and predicting no change gives 0.44. That supports a large change's direction, and not its size. The other quantities are unchecked. No measured shift was compared for Ca. No measured shift was compared for V.", "limits": "There is no silicon channel, gate metal or fixed charge, and the layer was put at the interface by hand. The potentials have no explicit long-range electrostatics. PET-MAD's energies favour large dipoles more than r²SCAN's do, so it probably exaggerates differences between layers. The slab's free faces can set its gap. The melt's height is fixed by an assumed volume for each oxide, which the added thickness mostly repeats.", "note": "This is one small glass. Its step scatters from glass to glass by 0.6 to 1.2 V, depending on the layer, so only the mean of many is a prediction. A state's shares are as the DFT code divides it among the atoms, and another division would give other shares.", "zero_of_the_shifts": "The blank only adds HfO₂ to HfO₂, which should shift nothing, yet its vacuum step lies 0.26 ± 0.05 V from that of the stack with no layer, for an unknown cause. So the zero of these shifts is unsure by about that much, and those from the blank were mostly more negative than the measured ones.", "threshold_shift_of_all_cells_V": {"mean": -0.454, "standard_error": 0.074, "cells": 126, "mean_from_the_stack_with_no_layer": -0.197}, "r2SCAN": {"vacuum_step_hafnia_less_silica_eV": -2.056, "slab_gap_eV": 0.358, "highest_filled_state_shares": {"O": 0.93, "Si": 0.06, "Hf": 0.0, "Ca": 0.0, "V": 0.0}, "lowest_empty_state_shares": {"O": 0.28, "Si": 0.01, "Hf": 0.01, "Ca": 0.0, "V": 0.7}, "threshold_shift_V": 0.28, "largest_force_left_eV_per_angstrom": 0.104, "dopants": {"Ca": {"effective_coordination_number": 5.13, "oxygen_bond_angstrom": 2.344, "share_of_its_oxygens_on_Si": 0.57, "share_of_its_oxygens_on_Hf": 0.43}, "V": {"effective_coordination_number": 4.01, "oxygen_bond_angstrom": 1.724, "share_of_its_oxygens_on_Si": 0.19, "share_of_its_oxygens_on_Hf": 0.69}}, "Si_O_Si_bridges": 42, "oxygens_on_one_Si": 12, "O_O_bonds": 0}, "structure_from_the_learned_potentials": {"cell_angstrom": [10.5, 10.5, 30.0], "elements": "O O Si O Si Si Si O O O O Si O O O O O O O Si O Si O Si O Si Si O O Si O Si O O O O O Si O O Si O Si Si O O Si O O O O Si Si O O O Si O Si O O O O O O O O Si O Si Si O O O O O Hf O O Hf Hf Hf O O Hf O O O O O Hf O O Hf Hf Hf Hf O O O O O Hf O Hf O O O Hf O O O O O O O Hf Hf Hf Hf Hf O Hf Hf O O O O O O Hf O O Hf O O O Hf O O Hf O O O O O O Ca V Ca O O O O O O O Ca O O V V O V Ca O", "tags": "1010111001001001011010101001001001000011101110100000010011100111011000101121211111112112222112121211112112212112222211111121211111112111122111111111111111111111111111", "positions_angstrom": [[3.736, 1.36, 10.162], [4.858, 1.587, 7.813], [4.788, 6.646, 9.74], [4.294, 5.002, 6.892], [1.964, 2.297, 12.43], [3.446, 0.11, 11.295], [4.026, 7.14, 14.102], [9.667, 4.363, 6.296], [8.791, 8.791, 8.439], [3.194, 1.237, 12.526], [9.619, 6.216, 7.959], [8.195, 3.984, 6.917], [3.791, 5.65, 10.629], [8.882, 0.385, 5.345], [7.023, 5.058, 6.56], [0.921, 1.869, 11.244], [2.601, 3.229, 6.08], [7.035, 8.528, 12.659], [6.813, 4.293, 10.827], [2.325, 1.642, 6.181], [9.57, 7.018, 12.663], [7.65, 1.052, 6.19], [2.312, 9.596, 11.052], [9.894, 7.629, 8.696], [5.54, 7.495, 10.901], [5.708, 5.776, 7.148], [1.197, 8.036, 6.42], [7.769, 0.585, 14.443], [0.794, 8.129, 8.017], [0.125, 5.529, 6.865], [8.419, 3.073, 13.961], [8.999, 10.402, 8.445], [2.305, 1.253, 7.784], [3.03, 6.177, 13.21], [0.942, 1.291, 5.438], [7.701, 0.554, 7.742], [5.988, 5.991, 8.736], [3.509, 1.893, 8.691], [5.341, 4.429, 18.634], [9.091, 5.369, 10.706], [2.669, 5.38, 11.822], [0.524, 9.231, 5.567], [8.015, 1.703, 13.202], [5.561, 8.7, 12.068], [1.162, 2.309, 13.832], [8.339, 3.732, 8.513], [0.879, 1.815, 15.352], [3.242, 3.494, 8.7], [4.696, 9.592, 7.257], [5.389, 7.23, 6.487], [7.774, 2.646, 6.138], [4.857, 0.524, 6.555], [4.173, 8.086, 7.164], [1.168, 5.748, 11.393], [3.883, 7.493, 8.658], [3.593, 0.827, 5.572], [8.24, 4.07, 10.146], [4.436, 8.415, 13.235], [10.194, 6.417, 11.334], [1.544, 5.079, 7.525], [6.196, 0.616, 5.657], [9.059, 2.832, 10.786], [5.004, 10.074, 11.428], [10.196, 7.607, 10.25], [0.556, 6.672, 5.799], [9.416, 0.399, 9.932], [2.681, 3.748, 12.083], [10.387, 0.167, 5.925], [2.803, 8.039, 6.304], [2.924, 4.26, 7.295], [9.853, 1.481, 11.054], [10.269, 0.291, 7.535], [5.059, 2.649, 21.33], [8.508, 0.912, 21.849], [6.111, 4.401, 22.832], [6.429, 4.331, 15.948], [1.836, 6.148, 23.808], [5.09, 6.145, 21.298], [7.529, 2.139, 16.498], [9.584, 7.642, 20.122], [2.006, 6.284, 19.968], [3.551, 8.007, 17.573], [2.89, 6.16, 18.077], [8.5, 7.855, 21.85], [9.521, 0.899, 23.586], [7.485, 2.337, 19.944], [10.36, 2.423, 20.195], [6.109, 0.901, 22.839], [8.307, 2.649, 23.933], [3.166, 7.899, 23.77], [6.999, 6.154, 22.213], [3.298, 8.036, 19.88], [1.799, 3.215, 18.062], [1.836, 9.645, 23.812], [4.136, 7.929, 21.931], [7.0, 2.65, 22.214], [1.786, 2.382, 19.825], [8.305, 6.143, 23.929], [5.544, 7.8, 18.24], [3.568, 7.564, 15.614], [0.986, 7.818, 20.819], [7.675, 6.291, 20.034], [9.523, 4.4, 23.574], [3.642, 10.08, 17.32], [3.411, 4.232, 17.808], [3.162, 0.897, 23.76], [0.085, 2.641, 22.87], [5.415, 6.238, 14.219], [7.0, 9.651, 22.217], [8.429, 4.381, 21.858], [2.677, 6.128, 21.934], [8.305, 9.645, 23.939], [0.084, 6.147, 22.873], [0.083, 9.645, 22.882], [6.109, 7.901, 22.84], [0.796, 4.394, 24.646], [4.089, 4.38, 21.92], [4.082, 0.894, 21.94], [7.18, 9.22, 18.226], [6.646, 5.932, 18.384], [6.51, 2.653, 18.228], [9.85, 5.531, 16.727], [9.521, 7.899, 23.582], [8.628, 3.84, 15.793], [3.164, 4.401, 23.758], [8.808, 0.205, 17.935], [2.999, 0.792, 20.118], [2.61, 9.637, 21.956], [9.089, 8.268, 18.297], [2.905, 4.331, 20.058], [10.449, 9.691, 17.232], [5.064, 9.661, 21.411], [0.796, 0.899, 24.655], [9.193, 0.807, 19.848], [7.477, 9.714, 20.149], [3.686, 4.49, 15.844], [0.088, 5.902, 19.603], [1.835, 2.646, 23.806], [0.795, 7.894, 24.654], [9.781, 8.274, 15.67], [1.745, 9.577, 19.961], [0.848, 0.554, 18.68], [7.859, 4.243, 17.959], [2.564, 2.634, 21.918], [9.329, 0.902, 12.51], [10.179, 9.663, 20.328], [2.48, 1.663, 15.919], [7.396, 6.13, 12.498], [8.988, 6.727, 15.978], [9.083, 9.103, 13.385], [1.541, 8.604, 18.045], [10.371, 2.87, 16.014], [5.137, 0.865, 15.355], [0.344, 0.3, 15.602], [7.502, 6.902, 16.884], [7.036, 9.405, 16.137], [8.411, 5.731, 14.709], [5.206, 2.829, 11.511], [4.424, 2.322, 17.69], [6.793, 1.645, 12.254], [6.81, 0.544, 15.894], [3.914, 1.054, 16.598], [6.244, 0.542, 17.836], [5.141, 4.599, 14.903], [9.178, 4.236, 19.753], [5.162, 3.566, 13.658]]}, "structure_after_r2SCAN": {"cell_angstrom": [10.5, 10.5, 30.0], "elements": "O O Si O Si Si Si O O O O Si O O O O O O O Si O Si O Si O Si Si O O Si O Si O O O O O Si O O Si O Si Si O O Si O O O O Si Si O O O Si O Si O O O O O O O O Si O Si Si O O O O O Hf O O Hf Hf Hf O O Hf O O O O O Hf O O Hf Hf Hf Hf O O O O O Hf O Hf O O O Hf O O O O O O O Hf Hf Hf Hf Hf O Hf Hf O O O O O O Hf O O Hf O O O Hf O O Hf O O O O O O Ca V Ca O O O O O O O Ca O O V V O V Ca O", "tags": "1010111001001001011010101001001001000011101110100000010011100111011000101121211111112112222112121211112112212112222211111121211111112111122111111111111111111111111111", "positions_angstrom": [[3.762, 1.268, 10.128], [4.858, 1.587, 7.813], [4.77, 6.605, 9.707], [4.294, 5.002, 6.892], [2.023, 2.171, 12.36], [3.496, -0.009, 11.257], [4.037, 6.828, 13.897], [9.667, 4.363, 6.296], [8.791, 8.791, 8.439], [3.261, 1.134, 12.487], [9.619, 6.216, 7.959], [8.195, 3.984, 6.917], [3.769, 5.563, 10.521], [8.882, 0.385, 5.345], [7.023, 5.058, 6.56], [1.013, 1.783, 11.144], [2.601, 3.229, 6.08], [7.128, 8.377, 12.571], [6.83, 4.164, 10.84], [2.325, 1.642, 6.181], [9.652, 6.828, 12.653], [7.65, 1.052, 6.19], [2.378, 9.463, 11.056], [9.894, 7.629, 8.696], [5.54, 7.385, 10.891], [5.708, 5.776, 7.148], [1.197, 8.036, 6.42], [7.653, 0.29, 14.128], [0.794, 8.129, 8.017], [0.125, 5.529, 6.865], [8.309, 2.816, 13.828], [8.999, 10.402, 8.445], [2.305, 1.253, 7.784], [2.883, 6.112, 13.006], [0.942, 1.291, 5.438], [7.701, 0.554, 7.742], [5.988, 5.991, 8.736], [3.509, 1.893, 8.691], [5.298, 3.769, 18.434], [9.019, 5.354, 10.642], [2.623, 5.246, 11.653], [0.524, 9.231, 5.567], [8.006, 1.473, 12.993], [5.629, 8.573, 12.046], [1.162, 2.113, 13.733], [8.339, 3.732, 8.513], [0.805, 1.384, 15.143], [3.242, 3.494, 8.7], [4.696, 9.592, 7.257], [5.389, 7.23, 6.487], [7.774, 2.646, 6.138], [4.857, 0.524, 6.555], [4.173, 8.086, 7.164], [1.119, 5.525, 11.177], [3.883, 7.493, 8.658], [3.593, 0.827, 5.572], [8.254, 3.994, 10.133], [4.573, 8.184, 13.252], [10.199, 6.306, 11.263], [1.544, 5.079, 7.525], [6.196, 0.616, 5.657], [9.193, 2.835, 10.767], [5.047, 9.958, 11.461], [10.191, 7.564, 10.257], [0.556, 6.672, 5.799], [9.429, 0.38, 9.916], [2.734, 3.638, 12.04], [10.387, 0.167, 5.925], [2.803, 8.039, 6.304], [2.924, 4.26, 7.295], [9.932, 1.443, 11.005], [10.269, 0.291, 7.535], [5.036, 1.939, 21.035], [8.47, 0.183, 21.567], [6.087, 3.685, 22.544], [6.38, 4.241, 15.936], [1.812, 5.431, 23.52], [5.058, 5.435, 21.03], [7.362, 1.701, 16.217], [9.524, 7.044, 19.812], [1.935, 5.622, 19.714], [3.518, 7.406, 17.388], [2.82, 5.537, 17.826], [8.476, 7.15, 21.574], [9.498, 0.182, 23.298], [7.465, 1.65, 19.71], [10.332, 1.812, 19.949], [6.086, 0.184, 22.551], [8.284, 1.932, 23.645], [3.142, 7.183, 23.482], [6.975, 5.437, 21.925], [3.249, 7.359, 19.641], [1.778, 2.568, 17.792], [1.813, 8.928, 23.524], [4.117, 7.221, 21.656], [6.976, 1.934, 21.926], [1.749, 1.7, 19.538], [8.282, 5.427, 23.641], [5.485, 7.189, 17.986], [3.623, 7.047, 15.447], [0.922, 7.167, 20.553], [7.626, 5.647, 19.706], [9.499, 3.683, 23.285], [3.625, 9.488, 17.04], [3.375, 3.616, 17.584], [3.138, 0.18, 23.471], [0.061, 1.925, 22.582], [5.302, 5.742, 13.827], [6.976, 8.934, 21.929], [8.391, 3.686, 21.581], [2.64, 5.429, 21.656], [8.281, 8.928, 23.651], [0.06, 5.43, 22.585], [0.06, 8.928, 22.594], [6.085, 7.184, 22.552], [0.773, 3.678, 24.358], [4.06, 3.67, 21.633], [4.062, 0.184, 21.655], [7.206, 8.55, 17.848], [6.571, 5.294, 18.045], [6.448, 2.001, 18.023], [9.815, 5.064, 16.592], [9.498, 7.183, 23.294], [8.584, 3.434, 15.677], [3.14, 3.684, 23.47], [8.798, -0.356, 17.674], [2.992, 0.105, 19.836], [2.601, 8.939, 21.684], [9.223, 7.718, 17.952], [2.869, 3.66, 19.78], [10.472, 9.2, 16.957], [5.051, 8.95, 21.123], [0.772, 0.183, 24.367], [9.181, 0.19, 19.585], [7.494, 8.911, 19.82], [3.668, 3.985, 15.62], [0.027, 5.283, 19.334], [1.812, 1.93, 23.518], [0.771, 7.177, 24.366], [9.889, 7.806, 15.436], [1.71, 8.925, 19.721], [0.824, -0.02, 18.459], [7.826, 3.601, 17.76], [2.541, 1.93, 21.633], [9.439, 0.808, 12.446], [10.162, 9.047, 20.07], [2.398, 1.082, 15.681], [7.426, 6.003, 12.388], [9.028, 6.335, 15.86], [9.212, 8.938, 13.307], [1.545, 8.068, 17.791], [10.266, 2.374, 15.874], [5.068, 0.246, 15.052], [0.222, -0.137, 15.276], [7.502, 6.558, 16.768], [7.211, 8.941, 15.764], [8.386, 5.394, 14.6], [5.264, 2.662, 11.453], [4.387, 1.698, 17.398], [6.943, 1.446, 11.87], [6.764, 0.051, 15.601], [3.859, 0.449, 16.29], [6.24, -0.088, 17.52], [5.142, 4.206, 14.761], [9.151, 3.625, 19.502], [5.364, 2.982, 13.735]]}, "run_times": ["melt and quench of 2 cells with the learned potential PET-MAD, 64 runs (166 atoms): 2,355 to 5,177 s each on 4 vCPUs (AMD EPYC, Intel Xeon).", "r²SCAN relaxation, 128 runs (166 atoms): 123 to 894 s each on 16 vCPUs (AMD EPYC, Intel Xeon).", "HSE06 single point, 4 runs (166 atoms): 862 to 1,132 s each on 16 vCPUs (Intel Xeon)."]}